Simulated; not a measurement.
{"formula": "K3Na8Fe(NO3)2(SO4)6·6H2O", "space_group": "R-3", "property": "orbital make-up of the electronic states", "method": {"name": "r²SCAN+U+rVV10 (U = 2.5 eV on Fe), with Löwdin's projections of the states", "program": "our DFT code", "known_error": "In our tests on eleven compounds of Cr to Ni, VASP's U, which acts on other orbitals than our DFT code's, gave the d states 1 to 9 points more of the valence edge, in one made the lowest empty state another band's, and moved the d states' centre up by up to 0.4 eV and the anion's p down by up to 0.6 in the five where those were compared, while another choice of orbitals often changes a share by 10 to 60% of itself."}, "notes": ["Our DFT code projects the states on free atoms' orbitals, made orthogonal by Löwdin's method, and our own script averages over energy, so counts and shares are approximate.", "A shell's centre is the mean energy of the middle 80% of its filled states, over all its element's atoms, and its marks are the means around their 10% and 90% points. Its count includes its share of the bonds, so a formally empty shell has one too.", "What a shell has below the lowest energy that is counted, as in the 2s bands of N, O and F, is left out, so its count can be short.", "Energies are from the valence-band top, and states are counted down to −12 eV, or −17 for K 3p. A shell may have gaps between its marks, so its centre is a mean and needn't be a level. Weight in a distant band can pull a mark far out, and the centre too.", "The U lowers the filled states of the shell that it acts on and raises the empty ones, so these figures depend on its size.", "The shares of the highest filled and the lowest empty state are means over any states that are degenerate with them. Those within 0.3 eV can differ, since a flatter band nearby can outweigh that state.", "The rest of the states lies in shells that aren't named, such as most elements' outer s, or in no orbital, as between the atoms. Most metals' empty p shells aren't projected on, so their neighbours' counts and shares take in part of that weight.", "The remaining notes are on the crystal's structure and ground state.", "In our tests on oxides, the gap in r²SCAN with a U missed measured ones by 0.5 eV on average, and was about as often too wide as too narrow.", "r²SCAN+U+rVV10 can choose the wrong magnetic order, or give one to a crystal that really has none."], "caution": "The crystal's structure or ground state is in some doubt; see the notes after the results.", "values": {"filled_shells": {"K 3p": {"electrons_per_atom": 6.0, "centre_eV": -10.93, "lower_mark_eV": -11.0, "upper_mark_eV": -10.8}, "Fe 3d": {"electrons_per_atom": 5.6, "centre_eV": -5.86, "lower_mark_eV": -8.3, "upper_mark_eV": -2.0}, "N 2p": {"electrons_per_atom": 1.8, "centre_eV": -7.46, "lower_mark_eV": -7.8, "upper_mark_eV": -7.1}, "H 1s": {"electrons_per_atom": 0.4, "centre_eV": -6.46, "lower_mark_eV": -7.6, "upper_mark_eV": -4.0}, "S 3p": {"electrons_per_atom": 1.2, "centre_eV": -5.95, "lower_mark_eV": -7.2, "upper_mark_eV": -3.6}, "O 2p": {"electrons_per_atom": 4.9, "centre_eV": -2.83, "lower_mark_eV": -7.0, "upper_mark_eV": -0.4}}, "shares_within_0.3_eV_of_the_valence_band_top_percent": {"O 2p": 98, "Fe 3d": 1, "the rest": 1}, "shares_within_0.3_eV_of_the_conduction_band_bottom_percent": {"Fe 3d": 89, "O 2p": 9, "the rest": 1}, "shares_of_the_highest_filled_state_percent": {"O 2p": 99}, "shares_of_the_lowest_empty_state_percent": {"Fe 3d": 89, "O 2p": 8, "S 3p": 1, "the rest": 2}, "other_spins_edge_below_the_valence_band_top_eV": 0.0, "other_spins_edge_above_the_conduction_band_bottom_eV": 1.65, "top_and_bottom_have_opposite_spins": false}, "structure": {"cell": {"a": 10.745, "c": 24.734}, "sites": [["K", "9d", 0.5, 0, 0.5], ["Na", "6c", 0, 0, 0.3728], ["Na", "18f", 0.0251, 0.5031, 0.7423], ["Fe", "3b", 0, 0, 0.5], ["N", "6c", 0, 0, 0.0723], ["H", "18f", 0.0293, 0.7938, 0.693], ["H", "18f", 0.0612, 0.229, 0.6939], ["S", "18f", 0.0104, 0.498, 0.1109], ["O", "18f", 0.0045, 0.3924, 0.9193], ["O", "18f", 0.0281, 0.7439, 0.2522], ["O", "18f", 0.0554, 0.5251, 0.8354], ["O", "18f", 0.0465, 0.1631, 0.4496], ["O", "18f", 0.0638, 0.1348, 0.9279], ["O", "18f", 0.093, 0.8728, 0.6691]], "relaxed_in": "r²SCAN+U+rVV10 (U = 2.5 eV on Fe)", "starting_structure": "a measured one from the Crystallography Open Database"}, "ground_state": {"method": "r²SCAN+U+rVV10", "program": "our DFT code", "energy_above_hull_meV_per_atom": 0, "magnetic_order": "ferromagnetic", "kind_of_order_is_decided_in_this_method": false}, "notes_on_the_results": {"notes": ["The highest energy at which K 3p holds most of the states is −10.86 eV, and the next band begins 1.05 eV above that.", "The remaining notes are on the crystal's structure and ground state.", "The magnetic order is undecided, since the lowest states are too close to rank with confidence. The spins lie 10.3 Å or more apart and hardly couple, so they would be paramagnetic at all but the lowest temperatures."]}, "run_times": {"this_property": ["Our DFT code, r²SCAN+U+rVV10 single point with density of states (68 atoms, 3×3×3 k-mesh, 7×7×7 k-mesh for the density of states, spin-polarised): 5.9 min on 16 vCPUs (AMD EPYC)."]}}